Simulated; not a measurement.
{"formula": "BaBiO3", "space_group": "Pm-3m", "property": "lattice thermal conductivity", "of": {"temperature_K": 300}, "method": {"name": "harmonic phonons by finite displacements in r²SCAN", "program": "Our DFT code for the forces and phonopy 4.13 for the interpolation, with our own scripts for the force constants and sums", "known_error": "In our tests of r²SCAN, 11 of 136 crystals with a measured structure had an imaginary mode, and in 7 crystals whose lowest mode was at 20i to 73i cm⁻¹, VASP's lay within 9 cm⁻¹ of it."}, "notes": ["The electrons are smeared by 0.15 eV, which weakens any anomaly that comes from the Fermi surface.", "In a metal an imaginary mode can depend on the functional: in our test on a compound without moments, one of about 70i cm⁻¹ in r²SCAN was a real 75 in PBEsol.", "The k-points can move a metal's low modes far: in our tests a denser mesh raised one by half in one metal, and made a large imaginary one real in another.", "The vibrations are calculated without spin–orbit coupling, which can shift them with such heavy atoms."], "caution": "Some of these results are doubtful; see the notes after them.", "values": {"conductivity_W_per_m_K": null}, "structure": {"cell": {"a": 4.369}, "sites": [["Ba", "1a", 0, 0, 0], ["Bi", "1b", 0.5, 0.5, 0.5], ["O", "3c", 0, 0.5, 0.5]], "relaxed_in": "r²SCAN", "starting_structure": "a calculated one from the Materials Project"}, "ground_state": {"method": "r²SCAN", "program": "our DFT code", "energy_above_hull_meV_per_atom": 27, "magnetic_order": "none"}, "notes_on_the_results": {"notes": ["No conductivity was calculated, since the Boltzmann equation needs every phonon to be real.", "The imaginary modes weren't calculated again with more k-points, although too few can make one where the bands are steep.", "There are imaginary modes at 3 of the 6 wavevectors that were calculated. The lowest calculated mode is 295i cm⁻¹ at R. It has 100% of its kinetic energy on O. O moves furthest. So the crystal, as calculated, would distort at 0 K.", "The remaining notes are on the crystal's structure and ground state.", "The crystal lies 27 meV per atom above another structure of this formula, a measured one (COD 2100570) in space group C2/m.", "By the formula's charges, its Bi has a partly filled s shell, so in the real crystal those ions may split into two valences and open a gap. In our tests BaBiO₃, SrBiO₃ and BiO₂ were metals with one Bi site, but had gaps in lower forms with two."]}, "run_times": {"this_property": ["Our DFT code, r²SCAN single point (5 atoms, 1,024 k-points): 9 s on 4 vCPUs (AMD EPYC).", "Our DFT code, r²SCAN single point, 15 runs: from 13 s (5 atoms, 1,024 k-points) to 55 s (20 atoms, 256 k-points) on 16 vCPUs (AMD EPYC), summing to 7.2 min.", "phonopy, phonon spectrum and thermal properties from given force constants (5 atoms): 2 s on 4 vCPUs (AMD EPYC).", "phonopy, phonon density of states from given force constants (5 atoms): 2 s on 4 vCPUs (AMD EPYC).", "Together these used 1.9 vCPU-hours."]}}